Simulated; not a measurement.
{"formula": "Ni3Ir", "space_group": "Pm-3m", "property": "optical response and colour of a metal", "method": {"name": "r²SCAN", "program": "our DFT code", "known_error": "In our tests on 21 metals, its reflectance near 633 nm missed the measured one by 4 percentage points in the median, but by 19 to 28 in copper, TiN and AuAl₂, and in an earlier test by 38 in VN."}, "notes": ["The spectrum is that of independent particles, without local fields or spin–orbit coupling. The free electrons' damping isn't calculated, but taken as 0.1 eV. The transitions between bands are smeared by 0.1 eV, and their lifetimes, which would smooth peaks and dips, are left out.", "A reflectance is a flat surface's at normal incidence, and the colour is that of its mirror reflection in daylight. They and ε are means over polarisations. The film is free-standing and has that mean ε, and the sunlight is AM1.5G. The sphere is far smaller than the wavelength, and a value for a range is a mean over photon energy. The dip is the lowest clear local minimum from 390 to 750 nm, and its place is only rough.", "These are the figures of the magnetic order that is given, and can change much with that order. The plasma energy and colour can be far off if the moments are false.", "The lowest plasmon is taken as the first energy at which ε₁ rises through zero with an ε₂ under 2, or under 5 if that zero is sharp.", "The remaining notes are on the crystal's structure and ground state.", "r²SCAN can give a metal moments that are too large, or that the real one lacks, and can choose the wrong order."], "structure": {"cell": {"a": 3.598}, "sites": [["Ni", "3c", 0, 0.5, 0.5], ["Ir", "1a", 0, 0, 0]], "relaxed_in": "r²SCAN", "starting_structure": "a calculated one from the Alexandria database"}, "values": {"unscreened_plasma_energy_of_free_electrons_eV": 6.38, "lowest_plasmon_eV": null, "interband_onset_eV": null, "reflectance_percent": {"450 nm": 71, "550 nm": 68, "633 nm": 70, "650 nm": 70}, "permittivity_at_633_nm": {"ε1": -16, "ε2": 28}, "dip_in_reflectance": {"wavelength_nm": 520, "reflectance_percent": 66}, "interband_ε2": {"0.5 eV": 84, "0.75 eV": 49, "1 eV": 47, "1.25 eV": 44, "1.5 eV": 33, "2 eV": 26, "3 eV": 13, "5 eV": 4.7}, "plasmonic_quality_−ε1/ε2_at_633_nm": 0.57, "colour_CIELAB": {"L*": 86, "a*": 3, "b*": -1, "C*": 3}, "sunlight_absorbed_by_an_opaque_piece_percent": 26, "daylight_through_a_10_nm_film_percent": 16, "absorption_of_a_small_sphere_in_water_um2_per_um3": {"400 to 700 nm": 11, "700 to 1350 nm": 3.0}, "mean_interband_ε2_from_800_to_2500_nm": 47}, "ground_state": {"method": "r²SCAN", "program": "our DFT code", "energy_above_hull_meV_per_atom": 51, "magnetic_order": "ferromagnetic"}, "repeats": [{"of": "a metal's optical spectrum", "report": ["Where the record gives no value, any figure that this repeat has for it isn't a value either.", "Optical spectrum by independent particles, in VASP with r²SCAN, on the structure that r²SCAN relaxed in our DFT code, without local fields or spin–orbit coupling. It takes from our DFT code what the highest bands add to ε₁. The free electrons' damping isn't calculated, but taken as 0.1 eV. VASP smears the transitions by 0.17 eV, against 0.1 in our DFT code, so more of the lowest ones' absorption can show at 0.5 eV.", "The free electrons' plasma energy is 6.13 eV. The mean ε₁ first rises through zero at 8.90 eV, but with an ε₂ of 2.8 that is too damped to count as a plasmon. With such a loss a zero counts only if its width is under a fifth of its energy, and this one's width is 4.91 eV. The mean ε has no plasmon up to 24 eV.", "The transitions between bands give a mean ε₂ of 93 at 0.5 eV, 46 at 1 eV, 26 at 2 eV, 13 at 3 eV and 4.8 at 5 eV. It is already over 1 at 0.3 eV, the lowest energy that is looked at, so no onset is given.", "At 633 nm (1.96 eV) the mean ε is −15 + 28i, so that −ε₁/ε₂ is 0.54, and a flat surface reflects 70%, as a mean over polarisations.", "It reflects 70% at 450 nm, 67% at 550 nm and 70% at 650 nm, with a dip to 67% at 521 nm. In daylight that is a lightness L* of 86, with a* = 2 (red is positive and green negative) and b* = −1 (yellow is positive and blue negative), for a chroma of 3.", "An opaque piece absorbs 27% of sunlight (AM1.5G), and a free film 10 nm thick would pass 16% of daylight.", "A sphere of it in water, far smaller than the wavelength, has a cross-section for absorption, in μm² for each μm³, of 11 from 400 to 700 nm and 3.1 from 700 to 1350 nm, as means over photon energy. It has no strong, clear peak between 0.5 and 5 eV, but rises to 111 by 5 eV. The sphere's plasmon needs ε₁ near −3.5 and a small ε₂.", "From 800 to 2500 nm the transitions between bands give a mean ε₂ of 48. Within that range their ε₂ is 93 at 0.5 eV, 49 at 0.75 eV, 46 at 1 eV, 43 at 1.25 eV and 35 at 1.5 eV.", "These values are from the mean of the spectra on several k-meshes, whose plasma energies are 6.0, 6.1 and 6.2 eV."]}], "notes_on_the_results": {"notes": ["The mean ε₁ first rises through zero at 8.88 eV, but with an ε₂ of 2.8 that is too damped to count as a plasmon. With such a loss a zero counts only if its width is under a fifth of its energy, and this one's width is 5.21 eV. The mean ε has no plasmon up to 24 eV.", "Up to 8 eV, the mean ε₂ of the transitions between bands has a local peak of 5.2 at 6.8 eV. It is already over 1 at 0.3 eV, the lowest energy that is looked at, so no onset is given.", "The absorption of a small sphere of it in water has no strong, clear peak between 0.5 and 5 eV, but rises to 113 μm² per μm³ by 5 eV. The sphere's plasmon needs ε₁ near −3.5 and a small ε₂.", "The remaining notes are on the crystal's structure and ground state.", "Another structure of this formula, one from Alexandria in space group Pnma, lies 36 meV per atom below the crystal."]}, "run_times": {"this_property": ["Our DFT code, r²SCAN single point with independent-particle optics (4 atoms, 4,394 k-points, 76 bands, k·p interpolation between the k-points, spin-polarised): 58 s on 4 vCPUs (AMD EPYC)."]}}